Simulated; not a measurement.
{"formula": "Ca6AgIn3", "space_group": "P2_1/m", "property": "relaxed structure and formation energy", "method": {"name": "r²SCAN", "program": "dft", "known_error": "On alloys and other crystals with few anions or none in our tests, it missed measured formation enthalpies by 0.05 eV per atom and volumes by 1.5% on average. Its competing phases and elements may have used any of our builds. Put on one zero, their energies agreed within 0.13 meV per atom in nine of ten, but about one magnetic run in fifty ended in another state."}, "notes": ["A learned potential took the relaxation's first steps, and DFT finished it. No distortion of lower symmetry was looked for, except any that an order of spins or orbitals brings, so the crystal may be unstable against one.", "The hull is built from a list of measured and predicted phases of these elements, in the same method. Most of those were relaxed by a learned potential and then loosely by DFT, which in a few left the potential's cell as it was.", "In our tests the cohesive energies of 22 transition metals missed by 0.4 eV per atom on average, and a compound carries its elements' errors in proportion.", "The states at the Fermi level are averaged over about 0.1 eV.", "A label such as Ca1 counts that element's sites, in the structure's order.", "The formation energy is relative to fcc Ca, fcc Ag and tetragonal In.", "Our list of phases has no other structure of this formula, so none was compared."], "values": {"formation_energy_eV_per_atom": -0.427, "energy_above_hull_meV_per_atom": 35, "cohesive_energy_eV_per_atom": 2.68, "band_gap_eV": 0.0, "states_at_fermi_level_per_eV_per_atom": 0.35, "unenhanced_sommerfeld_coefficient_mJ_per_K2_per_mol_of_atoms": 0.82, "density_g_per_cm3": 3.9, "volume_Å3_per_atom": 29.5, "magnetic_order": "none", "dimensions_of_bonding": 3, "is_polar": false, "nearest_neighbours_Å": {"Ca–Ag": 3.08, "Ca–In": 3.18, "In–In": 3.29}, "neighbours": {"Ca1": "7 In at 3.18 to 3.56 Å and 5 Ca at 3.48 to 3.67 Å [anticuboctahedron]", "Ca2": "3 Ag (2 at 3.24 and 1 at 3.30 Å), 4 In (1 at 3.25, 2 at 3.50 and 1 at 3.61 Å) and 7 Ca at 3.61 to 4.12 Å", "Ca3": "4 In (1 at 3.37, 2 at 3.38 and 1 at 3.72 Å) and 8 Ca (6 at 3.52 to 3.64 and 2 at 4.11 to 4.12 Å)", "Ca4": "1 Ag at 3.08 Å, 3 In (1 at 3.32 and 2 at 3.36 Å) and 6 Ca (1 at 3.51, 1 at 3.52 and 4 at 3.60 Å)", "Ca5": "3 Ag (1 at 3.10 and 2 at 3.26 Å), 3 In (1 at 3.25 and 2 at 3.56 Å) and 7 Ca at 3.60 to 4.11 Å [1 more In at 4.11 Å]", "Ca6": "1 Ag at 3.11 Å, 5 In at 3.23 to 3.65 Å and 5 Ca (2 at 3.62, 2 at 3.64 and 1 at 3.82 Å)", "Ag": "8 Ca at 3.08 to 3.30 Å [cube]", "In1": "8 Ca at 3.18 to 3.56 Å and 3 In (1 at 3.29 and 2 at 3.41 Å)", "In2": "1 In at 3.29 Å and 9 Ca at 3.36 to 3.65 Å", "In3": "9 Ca at 3.23 to 3.72 Å and 2 In at 3.41 Å"}, "shortest_distances_of_other_pairs_Å": {"Ag–Ag": 3.81, "Ag–In": 4.0}, "lowest_mixture_of_other_formulas": [{"formula": "Ca5Ag2In", "space_group": "I4/mcm", "share_of_atoms": 0.4, "formation_energy_eV_per_atom": -0.364, "structure_is_from": "Alexandria"}, {"formula": "Ca2In", "space_group": "Pnma", "share_of_atoms": 0.3, "formation_energy_eV_per_atom": -0.468, "structure_is_from": "the Materials Project"}, {"formula": "CaIn", "space_group": "I4/mmm", "share_of_atoms": 0.3, "formation_energy_eV_per_atom": -0.586, "structure_is_from": "the Materials Project"}], "energy_above_that_mixture_meV_per_atom": 35}, "structure": {"cell": {"a": 9.466, "b": 5.406, "c": 12.387, "beta": 111.45}, "sites": [["Ca", "2e", 0.0246, 0.25, 0.4201], ["Ca", "2e", 0.2586, 0.25, 0.0011], ["Ca", "2e", 0.3655, 0.25, 0.3549], ["Ca", "2e", 0.3832, 0.25, 0.6435], ["Ca", "2e", 0.6578, 0.25, 0.1778], ["Ca", "2e", 0.8288, 0.25, 0.8392], ["Ag", "2e", 0.5449, 0.25, 0.9091], ["In", "2e", 0.0828, 0.25, 0.7209], ["In", "2e", 0.736, 0.25, 0.5265], ["In", "2e", 0.9749, 0.25, 0.1326]], "relaxed_in": "r²SCAN", "before_relaxation": {"source": "a calculated one from the Alexandria database", "space_group": "P2_1/m", "cell": {"a": 9.473, "b": 5.461, "c": 12.308, "beta": 110.52}, "sites": [["Ca", "2e", 0.0259, 0.25, 0.4194], ["Ca", "2e", 0.2582, 0.25, 0.0011], ["Ca", "2e", 0.3625, 0.25, 0.3469], ["Ca", "2e", 0.3893, 0.25, 0.6386], ["Ca", "2e", 0.6579, 0.25, 0.1804], ["Ca", "2e", 0.8315, 0.25, 0.8369], ["Ag", "2e", 0.5438, 0.25, 0.9062], ["In", "2e", 0.091, 0.25, 0.7193], ["In", "2e", 0.732, 0.25, 0.5276], ["In", "2e", 0.9748, 0.25, 0.1305]]}}, "notes_on_the_results": {"notes": ["No moments survive from a start with parallel spins."]}, "run_times": {"relaxation_and_ground_state": ["The learned potential PET-MAD, first guess at the structure, which DFT may not use (20 atoms): 15 s on 4 vCPUs (Intel Xeon).", "r²SCAN single point (20 atoms, 18 k-points, spin-polarised): 59 s on 4 vCPUs (Intel Xeon).", "r²SCAN single point, 3 runs (20 atoms): from 6 s (60 k-points, light settings) to 32 s (160 k-points) on 16 vCPUs, summing to 50 s.", "r²SCAN relaxation (20 atoms, 72 k-points, 5 steps): 32 s on 16 vCPUs (Intel Xeon).", "r²SCAN single point with band energies (20 atoms, 96 k-points, bands at 133 k-points): 33 s on 16 vCPUs (AMD EPYC).", "Together these used 36 vCPU-minutes."]}}